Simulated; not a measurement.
{"formula": "Cu13Au2", "space_group": "P-1", "property": "Mössbauer parameters", "of": {"nucleus": "197Au"}, "method": {"name": "r²SCAN", "program": "dft", "known_error": "Those of linear gold(I) were 11 to 38% too small, and those of square-planar gold(III) up to 1.9 mm/s off, most of all where the measured one is near zero."}, "notes": ["Spin–orbit coupling is left out, which can move the gradients at and beside Au. In our tests it moved some heavy elements' by next to nothing, and Bi's in Bi₂Se₃ by over half.", "The line was fitted to shifts from −1.47 to +2.45 mm/s, so one outside that range may be further off."], "values": {"sites": {"Au": {"isomer_shift_mm_per_s": null, "quadrupole_splitting_mm_per_s": 0.28, "Vzz_1e21_V_per_m2": 2.47, "asymmetry": 0.65, "Vzz_axis": "at 85° to its shortest bond (to Cu)"}}}, "structure": {"cell": {"a": 5.759, "b": 5.821, "c": 6.358, "alpha": 68.53, "beta": 69.02, "gamma": 83.86}, "sites": [["Cu", "1a", 0, 0, 0], ["Cu", "2i", 0.0708, 0.7482, 0.3941], ["Cu", "2i", 0.2037, 0.1917, 0.2038], ["Cu", "2i", 0.2704, 0.9405, 0.5987], ["Cu", "2i", 0.3434, 0.6743, 0.9998], ["Cu", "2i", 0.3933, 0.3931, 0.3923], ["Cu", "2i", 0.4742, 0.1263, 0.7977], ["Au", "2i", 0.1419, 0.4659, 0.7881]], "relaxed_in": "r²SCAN", "starting_structure": "a calculated one from the Alexandria database"}, "ground_state": {"method": "r²SCAN", "program": "dft", "energy_above_hull_meV_per_atom": 21, "magnetic_order": "none"}, "notes_on_the_results": {"notes": ["The parameters are for atoms at rest. Velocities are for the γ ray of 77.3 keV. The splitting has the sign of eQVzz, for the ground level's tabulated quadrupole moment Q of +547 mb (Stone, IAEA, INDC(NDS)-0833, 2021).", "At Au the isomer shift comes out as +2.69 mm/s.", "At Au, a coarser mesh of k-points changes the quadrupole splitting by 0.07 mm/s.", "By Löwdin's projections in the DFT code, Au's d orbitals hold 9.74 electrons, and dxy + dx²−y² − (dxz + dyz)/2 − dz² is 0.00, with z along the axis of Vzz. These counts move charge from anions to cations, so they compare only between sites with like neighbours, and to about 0.03 electron. A positive imbalance makes Vzz more positive, but uneven p orbitals, which aren't counted, often outweigh it.", "The isomer shift is against a source in Pt, from the density at the nucleus by a straight line that is fitted to the measured shifts of 12 sites. It misses those by nearly a fifth of their range, so the shift isn't given as a value."]}, "run_times": {"this_property": ["r²SCAN single point with electric field gradients (15 atoms, 1,089 k-points): 61 s on 16 vCPUs (Intel Xeon).", "r²SCAN single point with electric field gradients on a coarser k-mesh as a check (15 atoms, 539 k-points): 84 s on 16 vCPUs (Intel Xeon).", "r²SCAN single point (15 atoms, 539 k-points): 2.2 min on 16 vCPUs (Intel Xeon).", "Together these used 75 vCPU-minutes."]}}